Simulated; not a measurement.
{"formula": "Tl3CrSb2Se6", "space_group": "C2/m", "property": "orbital make-up of the electronic states", "method": {"name": "r²SCAN+rVV10, with Löwdin's projections of the states", "program": "our DFT code", "known_error": "In our tests on 61 crystals, our DFT code and VASP agreed within 0.05 eV on a centre and 1 point on a share nine times in ten, but another choice of orbitals often changes a share by 10 to 60% of itself, and typically moves a centre by 0.1 eV, or by 0.3 for an early metal's d and 0.7 for a metal's p."}, "notes": ["Our DFT code projects the states on free atoms' orbitals, made orthogonal by Löwdin's method, and our own script averages over energy, so counts and shares are approximate.", "A shell's centre is the mean energy of the middle 80% of its filled states, over all its element's atoms, and its marks are the means around their 10% and 90% points. Its count includes its share of the bonds, so a formally empty shell has one too.", "Energies are from the valence-band top, and states are counted down to −17 eV. A shell may have gaps between its marks, so its centre is a mean and needn't be a level. Weight in a distant band can pull a mark far out, and the centre too.", "The shares of the highest filled and the lowest empty state are means over any states that are degenerate with them. Those within 0.3 eV can differ, since a flatter band nearby can outweigh that state.", "The rest of the states lies in shells that aren't named, such as most elements' outer s, or in no orbital, as between the atoms. Most metals' empty p shells aren't projected on, so their neighbours' counts and shares take in part of that weight.", "These states are calculated without spin–orbit coupling, which would split Sb 5p, Se 4p and Tl 6p.", "The remaining notes are on the crystal's structure and ground state.", "r²SCAN+rVV10 can choose the wrong magnetic order, or give one to a crystal that really has none."], "caution": "The crystal's structure or ground state is in some doubt; see the notes after the results.", "values": {"filled_shells": {"Tl 6s": {"electrons_per_atom": 1.9, "centre_eV": -5.35, "lower_mark_eV": -6.9, "upper_mark_eV": -1.7}, "Tl 6p": {"electrons_per_atom": 1.0, "centre_eV": null, "lower_mark_eV": null, "upper_mark_eV": -1.2}, "Cr 3d": {"electrons_per_atom": 4.7, "centre_eV": -2.64, "lower_mark_eV": -4.6, "upper_mark_eV": -1.4}, "Sb 5s": {"electrons_per_atom": 1.9, "centre_eV": -8.58, "lower_mark_eV": -12.7, "upper_mark_eV": -1.1}, "Sb 5p": {"electrons_per_atom": 2.4, "centre_eV": null, "lower_mark_eV": null, "upper_mark_eV": -2.3}, "Se 4p": {"electrons_per_atom": 4.5, "centre_eV": -3.13, "lower_mark_eV": -6.1, "upper_mark_eV": -1.2}}, "shares_within_0.3_eV_of_the_valence_band_top_percent": {"Se 4p": 59, "Sb 5s": 11, "Cr 3d": 10, "Tl 6p": 7, "Tl 6s": 7, "Sb 5p": 2, "the rest": 3}, "shares_within_0.3_eV_of_the_conduction_band_bottom_percent": {"Cr 3d": 39, "Tl 6p": 22, "Se 4p": 19, "Sb 5p": 7, "Tl 6s": 2, "the rest": 11}, "shares_of_the_highest_filled_state_percent": {"Se 4p": 59, "Cr 3d": 13, "Sb 5s": 12, "Tl 6s": 9, "Tl 6p": 3, "the rest": 3}, "shares_of_the_lowest_empty_state_percent": {"Cr 3d": 48, "Tl 6p": 23, "Se 4p": 15, "Sb 5p": 4, "the rest": 11}, "other_spins_edge_below_the_valence_band_top_eV": 0.26, "other_spins_edge_above_the_conduction_band_bottom_eV": 0.24, "top_and_bottom_have_opposite_spins": false}, "structure": {"cell": {"a": 6.983, "b": 12.028, "c": 7.899, "beta": 106.85}, "sites": [["Tl", "2a", 0, 0, 0], ["Tl", "4g", 0, 0.324, 0], ["Cr", "2d", 0, 0.5, 0.5], ["Sb", "4h", 0, 0.1666, 0.5], ["Se", "4i", 0.266, 0, 0.7067], ["Se", "8j", 0.216, 0.3481, 0.6969]], "relaxed_in": "r²SCAN+rVV10", "starting_structure": "a calculated one from the Alexandria database"}, "ground_state": {"method": "r²SCAN+rVV10", "program": "our DFT code", "energy_above_hull_meV_per_atom": 20, "magnetic_order": "ferromagnetic", "kind_of_order_is_decided_in_this_method": false}, "notes_on_the_results": {"notes": ["Part of Tl 6p lies far down, among the s bands, which pull its lower mark down to −13.7 eV, and can pull its centre too, which comes out at −5.24 eV, so neither is given as a value.", "Part of Sb 5p lies far down, among the s bands, which pull its lower mark down to −11.5 eV, and can pull its centre too, which comes out at −4.67 eV, so neither is given as a value.", "The remaining notes are on the crystal's structure and ground state.", "The magnetic order is undecided, since the lowest states are too close to rank with confidence.", "The gap depends on the order: in r²SCAN+rVV10 and on the same k-points, another state, with opposed spins and no net moment, has a gap that is 0.47 eV wider.", "Calculated moments can open a gap as narrow as this crystal's in one that is really a metal, as r²SCAN's do in TaSe₂, though a real gap may also be wider."]}, "run_times": {"this_property": ["Our DFT code, r²SCAN+rVV10 single point with density of states (12 atoms, 100 k-points, 800-point k-mesh for the density of states, spin-polarised): 2.4 min on 16 vCPUs (Intel Xeon)."]}}